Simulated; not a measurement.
{"formula": "Li4NdTm3Se8", "space_group": "R-3m", "property": "effective masses", "method": {"name": "r²SCAN without spin–orbit coupling or phonons, as the bare bands' conductivity masses, averaged over each edge's carriers at 300 K", "program": "Our DFT code and BoltzTraP2 26.3.1", "known_error": "We have no test with 4f electrons in the core, and in our tests against HSE06 with spin–orbit coupling, r²SCAN's mean masses were 8% off for the electrons of 12 semiconductors and 13% off for the holes of nine, which were mostly too light."}, "notes": ["A carrier's mass is the harmonic mean over directions.", "The distance to the next band is the least at one k-point, among the states within 0.1 eV of the edge.", "Real 4f levels, which are left out, can lie within the gap, and then take the place of a band edge.", "The calculated cell is nearly 4 copies of a smaller one. That folds the bands, so the next band can be the same one, brought from another wavevector.", "The remaining notes are on the crystal's structure and ground state.", "Nd and Tm are calculated as trivalent, with their 4f electrons held in the core, so those moments and levels are left out. Their PAW files are pslibrary's, regenerated with an added f projector that was set by agreement with VASP.", "Tm's empty 4f level may really lie below the conduction band, and narrow the gap.", "The gap in r²SCAN is typically 20 to 30% too narrow, by our tests."], "values": {"electron_mass_mₑ": 0.49, "electron_masses_by_direction_mₑ": {"in the ab plane": 0.45, "along c": 0.63}, "electron_density_of_states_mass_mₑ": 0.92, "effective_density_of_conduction_states_at_300_K_per_cm3": 2.2e+19, "distance_to_the_next_conduction_band_eV": 0.0, "hole_mass_mₑ": 0.78, "hole_masses_by_direction_mₑ": {"in the ab plane": 1.8, "along c": 0.36}, "hole_density_of_states_mass_mₑ": 2.2, "effective_density_of_valence_states_at_300_K_per_cm3": 8.2e+19, "distance_to_the_next_valence_band_eV": 0.01}, "structure": {"cell": {"a": 8.106, "c": 19.461}, "sites": [["Li", "3a", 0, 0, 0], ["Li", "9e", 0.5, 0, 0], ["Nd", "3b", 0, 0, 0.5], ["Tm", "9d", 0.5, 0, 0.5], ["Se", "6c", 0, 0, 0.2489], ["Se", "18h", 0.1613, 0.8387, 0.0827]], "relaxed_in": "r²SCAN", "starting_structure": "a calculated one from the Alexandria database"}, "ground_state": {"method": "r²SCAN", "program": "our DFT code", "energy_above_hull_meV_per_atom": 7, "magnetic_order_without_4f_moments": "none"}, "notes_on_the_results": {"notes": ["Two bands meet at the conduction bottom, to within 5 meV."]}, "run_times": {"this_property": ["Our DFT code, r²SCAN single point with band energies, 3 runs (16 atoms, 3×3×3 k-mesh): from 13 s (bands at 1 k-point) to 29 s (bands at 27 k-points) on 4 vCPUs (Intel Xeon), summing to 71 s.", "Our DFT code, r²SCAN single point with band energies, 4 runs (16 atoms, 3×3×3 k-mesh): from 11 s (bands at 217 k-points) to 47 s (bands at 320 k-points) on 16 vCPUs, summing to 1.8 min.", "BoltzTraP2, band interpolation and Boltzmann transport (16 atoms, 6 bands, 370 irreducible k-points): 16 s on 4 vCPUs (AMD EPYC).", "Together these used 35 vCPU-minutes."]}}